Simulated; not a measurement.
{"fragment": "NH2", "formula": "H2N", "face": "tetragonal MoSi₂(112)", "about": "Part of a network of reactions for the thermal atomic layer deposition of MoSi2 on itself. The slab was cut from the crystal at rev-vdW-DF2's lattice (a = 3.215, c = 7.867 Å), and is 8.3 Å thick, with its lowest 57% of atoms held and Si outermost. In rev-vdW-DF2 it had the lowest surface energy of 19 endings of 9 low-index faces that aren't polar, each in its smallest cell, at chemical potentials midway between those of the film's equilibria with its two neighbouring solids. In rev-vdW-DF2's tests of this slab with Cl, CO and an adatom, a finer k-mesh than the energies' moved an energy of adsorption by up to 0.02 eV (1.8%), a wider cell (where the site was the same) by 0.03 eV (2.3%), and more held layers by 0.09 eV (7.4%), where the percentages are of those energies' mean size. Its outer atoms shift off their symmetric places, in patterns that lie within 0.02 eV a cell of one another. The film is taken to be this form of the crystal, though it may grow in another, or be amorphous.", "method": "Plane-wave PAW DFT. rev-vdW-DF2 made the structures and vibrations, from starts that learned potentials proposed, and r²SCAN+rVV10, optB88-vdW and RPBE are single points on those structures. optB88-vdW is close kin to rev-vdW-DF2, so their agreement shows little, and RPBE has no dispersion, so it binds large fragments too weakly. A star marks what is adsorbed. Each fragment is alone in its cell on a clean face, where a film that grows is crowded and rough. Energies are electronic, with no zero-point energy unless they say so. The slab is Mo24Si60, with its lowest 48 atoms held, in a cell of 1.24 nm² by 25 Å, with a dipole correction. Its k-mesh is 2×2 shifted for structures and 3×3 for energies, which are extrapolated from a Gaussian smearing of 0.2 eV. Each energy had a search for lower electronic states. rev-vdW-DF2's also tested for a magnet, and the other methods have spin only where it found one. Free molecules and solids were relaxed in rev-vdW-DF2 too, in cells and meshes of their own, and each method has one cutoff for them and the slab. Atoms count as bonded within 1.22 times the sum of their covalent radii plus 0.1 Å, and hollows of different stacking aren't told apart. Wavenumbers are with the slab held still, so by the reduced mass the stretch of a bond to one of its atoms is too low, by up to about half where that atom is much the lighter.", "search": "The learned potential PET-MAD relaxed 32 starts, which were made by docking it at random sites. It then tried 16 changes to the lowest. Another learned potential relaxed 96 more starts. DFT relaxed 3 of the proposed structures.", "known_errors": ["Against 9 binding energies of H, O and small molecules on Ru, Rh and Ir, derived from measurements, the mean absolute error was 0.33 eV (29% of the mean size) in rev-vdW-DF2, 0.49 (43%) in r²SCAN+rVV10, 0.33 (29%) in optB88-vdW and 0.29 (25%) in RPBE. In rev-vdW-DF2, all of them were too strong. RPBE's error is mostly that of NH₃ and two alkanes, which it binds too weakly or not at all. In rev-vdW-DF2, 7 differences between them of over 0.2 eV (0.61 on average) were 25% off, and 100% had the right sign. So rev-vdW-DF2 missed our pass mark (0.2 eV and 25%, with differences under 50% off and 85% right in sign). Trends between faces are barely tested. No measured case had a halogen, a precursor or a large ligand, or was on Mo or a compound.", "A random 75 early fragments were searched again, about three times as hard and from another seed. In rev-vdW-DF2 that found a state over 0.1 eV lower (3% of a mean formation energy) in 6 of them, by at most 0.8 eV. The larger ones among them had had about 50 to 65 starts on PET-MAD, where later ones have 112."], "formation_energy_eV": {"reaction": "NH3(g) → NH2* + 0.5 H2(g)", "rev-vdW-DF2": -1.0, "r²SCAN+rVV10": -1.1, "optB88-vdW": -1.05, "RPBE": -0.7, "range": "0.40 eV, 42% of their mean size (0.10 eV without RPBE)", "signs": "agree"}, "in_rev-vdW-DF2": {"bonded": "N to 1 Si", "bonds_to_the_slab_Å": {"N1–Si(s)": [1.72]}, "own_bonds_Å": {"N1–H2": 1.02, "N1–H3": 1.02}, "bader_charge_e": -0.74, "bader_charges_e": {"N1": -1.5, "H2": 0.38, "H3": 0.38}, "work_function_eV": {"clean": 4.58, "with_it": 4.27}, "largest_move_of_a_slab_atom_Å": 0.17, "poses_and_their_eV_above_it_on_the_structures_mesh": [["N to 1 Si", 0.0], ["N to 1 Mo and 1 Si", 0.36]], "structure_Å": "N1 0.00 0.00 1.88; H2 0.54 0.67 2.42; H3 -0.58 -0.61 2.44; Si(s) 0.05 -0.04 0.16"}, "run_times": ["a search for a fragment's poses with the learned potential PET-MAD (87 atoms): 140 s on 16 vCPUs (AMD EPYC).", "relaxations with a learned potential, and not DFT (87 atoms): 11 s on one shared H100.", "rev-vdW-DF2 relaxation of a slab, 4 runs (84 to 87 atoms): 23 to 126 s each on 16 vCPUs (AMD EPYC).", "rev-vdW-DF2 single point on a slab, with a search for lower electronic states, 3 runs (84 to 87 atoms): 16 to 328 s each on 16 vCPUs (AMD EPYC).", "r²SCAN+rVV10 single point on a slab, with a search for lower electronic states, 2 runs (84 to 87 atoms): 92 to 162 s each on 16 vCPUs (AMD EPYC).", "optB88-vdW single point on a slab, with a search for lower electronic states, 2 runs (84 to 87 atoms): 29 to 52 s each on 16 vCPUs (AMD EPYC).", "RPBE single point on a slab, with a search for lower electronic states, 2 runs (84 to 87 atoms): 41 to 58 s each on 16 vCPUs (AMD EPYC).", "rev-vdW-DF2 force constants of an adsorbate by finite differences in the DFT code (87 atoms): 279 s on 16 vCPUs (AMD EPYC)."]}